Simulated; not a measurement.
{"formula": "CaGa3", "space_group": "P6_3/mmc", "property": "plasma frequency and Fermi velocity", "method": {"name": "r²SCAN", "program": "The DFT code and BoltzTraP2 26.3.1", "known_error": "In our tests on 28 metals, its plasma frequencies missed the measured ones by 13% in the median and were mostly too high, most of all in the magnets Fe and FeSn, at 1.7 and 2.6 times the measured."}, "notes": ["BoltzTraP2 interpolated the bands from 660 irreducible k-points. The sums over the Fermi surface are at 300 K, without spin–orbit coupling. The plasma frequency is Drude's, unscreened. All electrons are taken to have one mean free path λ, which isn't calculated. Correlations that make electrons heavier are left out."], "structure": {"cell": {"a": 6.552, "c": 4.435}, "sites": [["Ca", "2c", "1/3", "2/3", 0.25], ["Ga", "6h", 0.8577, 0.7154, 0.25]], "relaxed_in": "r²SCAN", "starting_structure": "a calculated one from the Alexandria database"}, "values": {"plasma_frequency_eV": 5.79, "rms_fermi_velocity_1e5_m_per_s": 7.03, "resistivity_times_mean_free_path_1e-16_ohm_m2": 11.3, "lowest_plasma_frequency_eV": 4.83, "highest_plasma_frequency_eV": 7.33, "resistivity_times_mean_free_path_along_best_axis_1e-16_ohm_m2": 7.63, "resistivity_times_mean_free_path_along_worst_axis_1e-16_ohm_m2": 15.0}, "ground_state": {"method": "r²SCAN", "program": "dft", "energy_above_hull_meV_per_atom": 110, "magnetic_order": "none"}, "notes_on_the_results": {"notes": ["The plasma frequency is 4.83 eV in the ab plane and 7.33 along c, with a root mean square of 5.79. On their own k-mesh, these sums have 0.53 states per eV and atom at the Fermi level.", "The resistivity times λ is 15.0 × 10⁻¹⁶ Ω m² in the ab plane and 7.63 along c, with a harmonic mean of 11.3."]}, "run_times": {"this_property": ["r²SCAN single point with band energies, 2 runs (8 atoms, 324 k-points): 12 s (bands at 48 k-points) and 14 s (bands at 112 k-points) on 4 vCPUs (AMD EPYC).", "r²SCAN single point with band energies, 5 runs (8 atoms, 324 k-points): from 9 s (bands at 264 k-points) to 22 s (bands at 320 k-points) on 16 vCPUs, summing to 65 s.", "BoltzTraP2, band interpolation and Boltzmann transport, 4 runs (8 atoms, 5 bands): from 8 s (48 irreducible k-points) to 10 s (660 irreducible k-points) on 4 vCPUs (AMD EPYC), summing to 35 s.", "Together these used 21 vCPU-minutes."]}}